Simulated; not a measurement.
{"formula": "GaVSe3", "space_group": "Pnma", "property": "altermagnetism and spin splitting", "method": {"name": "r²SCAN", "program": "dft", "known_error": "Its classing of a given order agreed with a second analysis for all 137 antiferromagnets in our tests, and r²SCAN overstated the largest splitting by 40% in the one metal that we set against photoemission (Yang et al., arXiv:2405.12575)."}, "notes": ["These values belong to the calculated collinear order, which may well not be the real one, and another order would have others.", "The remaining notes are on the crystal's structure and ground state.", "r²SCAN can choose the wrong magnetic order, or give one to a crystal that really has none."], "caution": "Some of these results are doubtful; see the notes after them.", "structure": {"cell": {"a": 10.257, "b": 3.702, "c": 12.777}, "sites": [["Ga", "4c", 0.2307, 0.25, 0.2044], ["V", "4c", 0.4021, 0.25, 0.8866], ["Se", "4c", 0.2699, 0.25, 0.3896], ["Se", "4c", 0.4144, 0.25, 0.6792], ["Se", "4c", 0.4207, 0.25, 0.0922]], "relaxed_in": "r²SCAN", "starting_structure": "a guess, made by putting other elements into another crystal's structure, and relaxing or resizing it with learned potentials"}, "values": {"is_altermagnet": true, "largest_spin_moment_within_a_sphere_μB": 1.85, "wave_type": "d", "mean_splitting_in_the_top_1_eV_of_filled_states_eV": 0.015, "mean_splitting_in_the_bottom_1_eV_of_empty_states_eV": 0.004, "largest_splitting_in_those_filled_states_eV": 0.098, "is_clearly_below_other_sorts_of_order": false, "best_other_order_less_best_altermagnet_meV_per_magnetic_atom": 1.5}, "ground_state": {"method": "r²SCAN", "program": "dft", "energy_above_hull_meV_per_atom": 18, "magnetic_order": "antiferromagnetic", "kind_of_order_is_decided_in_this_method": false}, "notes_on_the_results": {"notes": ["In the calculated order, spins are parallel out to 3.98 Å, and opposed in all of the V–V pairs at 6.20 Å and in none at 6.58 Å. The real crystal's pattern can be another.", "It is an altermagnet, of d-wave type. No translation or inversion takes one spin's atoms to the other's, but a twofold screw rotation does. So the two spins' bands are split, with a sign that changes across two surfaces through Γ. Of the orders that were searched, the best that isn't an altermagnet lies within 4 meV per V of it, which is too close to rank. An order that alternates from cell to cell is no altermagnet. For each of the 7 distinct ways to double the cell, the one that is most like this order was also run, with no atom moved from this order's own relaxed structure. The lowest of those, which alternates across the (100) planes, lies within 4 meV per V of it, which is too close to rank. The energy that is given for the best other order counts the lowest of the doubled cells too.", "The splittings leave out spin–orbit coupling, and are between each band and the same band of the other spin at its k-point. A mean splitting is over a mesh of 251 k-points that is skewed to keep off the planes where symmetry allows no splitting. The largest splitting found in the top 1 eV of the filled states is 0.098 eV, between −0.48 and −0.38 eV from the valence top, at a point near k = (0.27, 0.12, 0.15). Bands are paired in order of energy, which understates a splitting where they cross. Here k is in the reciprocal axes of the conventional cell.", "The remaining notes are on the crystal's structure and ground state.", "The magnetic order is undecided, since the lowest states are too close to rank with confidence.", "Calculated moments can open a gap as narrow as this crystal's in one that is really a metal, as r²SCAN's do in TaSe₂, though a real gap may also be wider."]}, "run_times": {"this_property": ["r²SCAN single point with band energies (20 atoms, 180 k-points, bands at 125 k-points, spin-polarised): 2.0 min on 16 vCPUs (Intel Xeon).", "r²SCAN single point, 8 runs (spin-polarised): from 36 s (20 atoms, 96 k-points) to 84 s (40 atoms, 48 k-points) on 16 vCPUs (AMD EPYC), summing to 8.0 min.", "Together these used 2.7 vCPU-hours."]}}